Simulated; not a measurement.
{"formula": "SnPO4", "space_group": "C2/m", "property": "spin–orbit splittings at the band edges", "method": {"name": "r²SCAN with spin–orbit coupling", "program": "dft", "known_error": "In our tests on 11 semiconductors with no atom heavier than tellurium, r²SCAN's split-off energies were typically 5% under the measured ones (in Carrier and Wei, arXiv:cond-mat/0403409), while its gaps are usually too narrow, and its spin splittings have had only one test against measurement (Sakano et al., arXiv:1205.3005)."}, "notes": ["The bands, and so the gap, were made self-consistent with spin–orbit coupling, with no atom moved.", "The crystal has an inversion, which with time reversal keeps every level twofold, so no band's spins are split.", "Coordinates of k are in the reciprocal axes of the conventional cell.", "The remaining notes are on the crystal's structure and ground state.", "The gap in r²SCAN is typically 20 to 30% too narrow, by our tests."], "values": {"r²SCAN_gap_without_the_coupling_eV": 3.73, "r²SCAN_gap_with_the_coupling_eV": 3.71, "valence_top_at": "near k = (0, 0.48, 0.5)", "conduction_bottom_at": "zone-boundary point k = (0, 0, 0.5)", "valence_spin_splitting_meV": 0, "valence_spin_splitting_coefficient_α_eV_Å": 0, "conduction_spin_splitting_meV": 0, "conduction_spin_splitting_coefficient_α_eV_Å": 0}, "structure": {"cell": {"a": 8.092, "b": 5.29, "c": 7.502, "beta": 91.69}, "sites": [["Sn", "2a", 0, 0, 0], ["Sn", "2c", 0, 0, 0.5], ["P", "4i", 0.362, 0, 0.2181], ["O", "4i", 0.2435, 0, 0.0554], ["O", "4i", 0.2872, 0, 0.3994], ["O", "8j", 0.0261, 0.2605, 0.7983]], "relaxed_in": "r²SCAN", "starting_structure": "a calculated one from the Open Quantum Materials Database"}, "ground_state": {"method": "r²SCAN", "program": "dft", "energy_above_hull_meV_per_atom": 47, "magnetic_order": "none"}, "notes_on_the_results": {"notes": ["Without the coupling, neither edge is a threefold level that lies clear of the other bands, so no split-off energy is given.", "The remaining notes are on the crystal's structure and ground state.", "The crystal lies 47 meV per atom above another structure of this formula, one built by analogy with a form of PbSnP₂O₈, in space group P2_1/c."]}, "run_times": {"this_property": ["r²SCAN+SOC single point with band energies (12 atoms, 63 k-points, with a search for the band edges over many further k-points): 13 s on 16 vCPUs (AMD EPYC)."]}}